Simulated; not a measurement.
{"formula": "Ca2InRh3O8", "space_group": "R3m", "property": "band gap", "method": {"name": "HSE06, without phonons or spin–orbit coupling, but for the values that name the coupling", "program": "dft", "known_error": "In our tests on 13 compounds of Ru, Rh or Os without moments, to which it gave under 2.3 eV, HSE06's gap was always wider than the measured one, by 0.35 eV on average."}, "notes": ["Coordinates of k are in the reciprocal axes of the conventional cell."], "values": {"band_gap_eV": 2.07, "gap_type": "direct", "valence_top_at": "zone-boundary point k = (0, 0.5, 1)", "conduction_bottom_at": "zone-boundary point k = (0, 0.5, 1)", "least_direct_gap_eV": 2.07, "band_gap_with_spin_orbit_eV": 2.08}, "structure": {"cell": {"a": 6.359, "c": 15.287}, "sites": [["Ca", "3a", 0, 0, 0], ["Ca", "3a", 0, 0, 0.3796], ["In", "3a", 0, 0, 0.6161], ["Rh", "9b", 0.1694, 0.8306, 0.833], ["O", "3a", 0, 0, 0.2308], ["O", "3a", 0, 0, 0.7627], ["O", "9b", 0.1519, 0.8481, 0.1], ["O", "9b", 0.1764, 0.8236, 0.571]], "relaxed_in": "r²SCAN", "starting_structure": "a calculated one from the Alexandria database"}, "ground_state": {"method": "r²SCAN", "program": "dft", "energy_above_hull_meV_per_atom": 114, "band_gap_eV": 0.66, "magnetic_order": "none"}, "notes_on_the_results": {"notes": ["The gap with spin–orbit coupling is HSE06's, plus the 0.01 eV that the coupling adds to the gap in r²SCAN on this structure."]}, "run_times": {"this_property": ["HSE06 single point with band energies (14 atoms, 108 k-points, bands at 2 k-points): 47 s on 16 vCPUs (AMD EPYC).", "r²SCAN+SOC single point with band energies (14 atoms, 108 k-points, with a search for the band edges over many further k-points): 27 s on 16 vCPUs (AMD EPYC).", "Together these used 20 vCPU-minutes.", "Of these, the runs added for a study of the band edges with spin–orbit coupling (methods run: r²SCAN+SOC) used 7.2 vCPU-minutes.", "A calculation may also rest on runs that weren't added for it."]}}